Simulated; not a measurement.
{"series": "A metal's adatom takes a ligand from the terrace and desorbs (the metal and its face: Al on RuAl(110); the element that it takes: Br; its other ligands, which are O atoms: 0; the atoms of that element on the cell's terrace: 4)", "what_changes": "the atoms of that element that it already has", "about": "These values are gathered from the members' own records, and the series may have further members that aren't given here. A pair of members is compared in the methods that have both. The methods disagree on it if two put it in opposite orders, each by more than any stated margin, and it's otherwise too close to tell if one is within that margin. Signs are counted likewise. A percentage is null where the mean size is within the margin. Agreement between methods doesn't show that they're right.", "quantities": [{"quantity": "the reaction energy of the ligand's uptake, to the lowest adsorbed product found, in eV", "methods_and_checks": ["Plane-wave PAW DFT on slabs in the DFT code, with no zero-point terms. A learned potential proposed the structures, r²SCAN+rVV10 converged them, and any other method is a single point on those. This sort of step hasn't been checked against measurements. In a related check of 14 measured bonds of H, O, Cl and I atoms to metals, r²SCAN+rVV10 overbound by a mean 12% (28% in the four with a halogen), where RPBE erred by 5%. RPBE has no dispersion term, so can put a state that dispersion binds, as it does a large adsorbed molecule, far too high. The methods' agreement is therefore also counted without it."], "members": [{"member": "1", "note": "Its own record lists a doubt.", "r²SCAN+rVV10": 0.45, "rev-vdW-DF2": 0.33, "RPBE": 0.22}, {"member": "2", "note": "Its own record lists a doubt.", "r²SCAN+rVV10": -0.01, "rev-vdW-DF2": -0.08, "RPBE": -0.04}], "agreement": {"margin": 0.03, "all methods but RPBE": {"on_each_member's_sign": {"agree": 1, "disagree": 0, "too_close_to_tell": 1}, "on_each_pair's_order": {"agree": 1, "disagree": 0}}, "all methods": {"on_each_member's_sign": {"agree": 1, "disagree": 0, "too_close_to_tell": 1}, "on_each_pair's_order": {"agree": 1, "disagree": 0}}, "rev-vdW-DF2 against r²SCAN+rVV10": {"on_each_member's_sign": {"agree": 1, "disagree": 0, "too_close_to_tell": 1}, "on_each_pair's_order": {"agree": 1, "disagree": 0}, "mean_difference": -0.095, "mean_absolute_difference_as_percent_of_the_mean_size": 41.3, "mean_absolute_difference_in_changes_between_members_as_percent_of_their_mean_size": 10.9}, "RPBE against r²SCAN+rVV10": {"on_each_member's_sign": {"agree": 1, "disagree": 0, "too_close_to_tell": 1}, "on_each_pair's_order": {"agree": 1, "disagree": 0}, "mean_difference": -0.13, "mean_absolute_difference_as_percent_of_the_mean_size": 56.5, "mean_absolute_difference_in_changes_between_members_as_percent_of_their_mean_size": 43.5}}}, {"quantity": "the desorption energy of the lowest adsorbed product found, in eV", "methods_and_checks": ["Plane-wave PAW DFT on slabs in the DFT code, with no zero-point terms. A learned potential proposed the structures, r²SCAN+rVV10 converged them, and any other method is a single point on those. This sort of step hasn't been checked against measurements. In a related check of 14 measured bonds of H, O, Cl and I atoms to metals, r²SCAN+rVV10 overbound by a mean 12% (28% in the four with a halogen), where RPBE erred by 5%. RPBE has no dispersion term, so can put a state that dispersion binds, as it does a large adsorbed molecule, far too high. The methods' agreement is therefore also counted without it."], "members": [{"member": "1", "note": "Its own record lists a doubt.", "r²SCAN+rVV10": 3.94, "rev-vdW-DF2": 3.61, "RPBE": 2.65}, {"member": "2", "note": "Its own record lists a doubt.", "r²SCAN+rVV10": 2.91, "rev-vdW-DF2": 2.63, "RPBE": 1.08}], "agreement": {"margin": 0.03, "all methods but RPBE": {"on_each_member's_sign": {"agree": 2, "disagree": 0}, "on_each_pair's_order": {"agree": 1, "disagree": 0}}, "all methods": {"on_each_member's_sign": {"agree": 2, "disagree": 0}, "on_each_pair's_order": {"agree": 1, "disagree": 0}}, "rev-vdW-DF2 against r²SCAN+rVV10": {"on_each_member's_sign": {"agree": 2, "disagree": 0}, "on_each_pair's_order": {"agree": 1, "disagree": 0}, "mean_difference": -0.305, "mean_absolute_difference_as_percent_of_the_mean_size": 8.9, "mean_absolute_difference_in_changes_between_members_as_percent_of_their_mean_size": 4.9}, "RPBE against r²SCAN+rVV10": {"on_each_member's_sign": {"agree": 2, "disagree": 0}, "on_each_pair's_order": {"agree": 1, "disagree": 0}, "mean_difference": -1.56, "mean_absolute_difference_as_percent_of_the_mean_size": 45.5, "mean_absolute_difference_in_changes_between_members_as_percent_of_their_mean_size": 52.4}}}, {"quantity": "the reaction energy, to the product in the gas, in eV", "methods_and_checks": ["Plane-wave PAW DFT on slabs in the DFT code, with no zero-point terms. A learned potential proposed the structures, r²SCAN+rVV10 converged them, and any other method is a single point on those. This sort of step hasn't been checked against measurements. In a related check of 14 measured bonds of H, O, Cl and I atoms to metals, r²SCAN+rVV10 overbound by a mean 12% (28% in the four with a halogen), where RPBE erred by 5%. RPBE has no dispersion term, so can put a state that dispersion binds, as it does a large adsorbed molecule, far too high. The methods' agreement is therefore also counted without it."], "members": [{"member": "1", "note": "Its own record lists a doubt.", "r²SCAN+rVV10": 4.39, "rev-vdW-DF2": 3.94, "RPBE": 2.87}, {"member": "2", "note": "Its own record lists a doubt.", "r²SCAN+rVV10": 2.9, "rev-vdW-DF2": 2.55, "RPBE": 1.04}], "agreement": {"margin": 0.03, "all methods but RPBE": {"on_each_member's_sign": {"agree": 2, "disagree": 0}, "on_each_pair's_order": {"agree": 1, "disagree": 0}}, "all methods": {"on_each_member's_sign": {"agree": 2, "disagree": 0}, "on_each_pair's_order": {"agree": 1, "disagree": 0}}, "rev-vdW-DF2 against r²SCAN+rVV10": {"on_each_member's_sign": {"agree": 2, "disagree": 0}, "on_each_pair's_order": {"agree": 1, "disagree": 0}, "mean_difference": -0.4, "mean_absolute_difference_as_percent_of_the_mean_size": 11.0, "mean_absolute_difference_in_changes_between_members_as_percent_of_their_mean_size": 6.7}, "RPBE against r²SCAN+rVV10": {"on_each_member's_sign": {"agree": 2, "disagree": 0}, "on_each_pair's_order": {"agree": 1, "disagree": 0}, "mean_difference": -1.69, "mean_absolute_difference_as_percent_of_the_mean_size": 46.4, "mean_absolute_difference_in_changes_between_members_as_percent_of_their_mean_size": 22.8}}}]}